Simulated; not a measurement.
{"formula": "K2Sr2UO6", "space_group": "C2/m", "property": "refractive index and optical absorption", "method": {"name": "r²SCAN with spin–orbit coupling, by independent particles, with the shift that would give HSE06's gap without the coupling, and without excitons, local fields or phonons", "program": "dft", "known_error": "In our tests it missed 15 measured gaps of compounds of Tl, Pb or Bi by 0.4 eV on average, mostly too low, and eight refractive indices were 4% too high."}, "notes": ["Each transition is smeared by 0.1 eV, which limits how well an onset is placed.", "The remaining notes are on the crystal's structure and ground state.", "Where empty 5f levels set the gap, that in r²SCAN can be far narrower than a hybrid functional's, and we haven't tested it against measurement.", "With spin–orbit coupling a gap in r²SCAN is usually too narrow, so it needn't be nearer the real one than the gap without."], "caution": "Some of these results are doubtful; see the notes after them.", "structure": {"cell": {"a": 6.345, "b": 10.649, "c": 6.563, "beta": 108.35}, "sites": [["K", "4g", 0, 0.1695, 0], ["Sr", "4h", 0, 0.3375, 0.5], ["U", "2c", 0, 0, 0.5], ["O", "4i", 0.2139, 0, 0.3155], ["O", "8j", 0.1966, 0.1471, 0.6789]], "relaxed_in": "r²SCAN", "starting_structure": "a calculated one from the Alexandria database"}, "values": {"refractive_index_at_long_wavelengths": 1.74, "electronic_permittivity": 3.04, "refractive_index_at_589_nm": 1.77, "refractive_index_at_589_nm_by_polarisation": {"perpendicular to the ab plane": 1.72, "along a": 1.79, "along b": 1.81}, "birefringence_at_long_wavelengths": 0.085, "birefringence_at_589_nm": 0.093, "abbe_number": 35, "onset_of_direct_absorption_at_1_per_μm_eV": 4.38, "onset_above_band_gap_eV": 0.46, "onset_of_direct_absorption_at_10_per_μm_eV": 5.35, "direct_absorption_at_589_nm_per_μm": 0, "efficiency_of_an_ideal_solar_cell_0.5_μm_thick_by_direct_absorption_percent": 0.0}, "ground_state": {"method": "r²SCAN", "program": "dft", "energy_above_hull_meV_per_atom": 28, "magnetic_order": "none"}, "notes_on_the_results": {"notes": ["Every transition is moved up by 1.64 eV, which without the coupling would make the least direct gap 4.28 eV, as in HSE06. The coupling narrows r²SCAN's least direct gap by 0.35 eV, to 2.29 eV, which the shift makes 3.93 eV. It narrows r²SCAN's band gap by 0.34 eV, and the same change turns the 4.26 eV in HSE06 into 3.92 eV.", "Direct absorption that is under 1 per μm, but can still matter in a thick piece, begins at the least direct gap of 3.93 eV.", "Some polarisation reaches 1 per μm at 4.19 eV, and at 4.65 eV all of them do, a spread of 0.46 eV. The first polarisation lies along b and the last along c, 90° apart. In between, the strongest absorption falls back to 0.81 per μm, at 4.31 eV.", "Up to 11 eV, the mean ε₂, smoothed by 0.1 eV, has peaks of 2.3 at 5.8 eV, 1.9 at 6.8 eV, 4.3 at 7.8 eV and 3.5 at 8.9 eV.", "Without the coupling, by the same functional and shift, absorption would reach 1 per μm at 4.89 eV, which is 0.63 eV above its band gap of 4.26 eV; the spread between polarisations would be 0.28 eV; the index at 589 nm would be 1.78; the Abbe number would be 34.5; a film's efficiency would be 0.0%.", "With an empty 5f shell, the real absorption can begin far under HSE06's gap. UO₃'s begins about 1 eV under it (Wei et al., Chem. Sci. 16, 6744, 2025), and uranyl salts absorb from 2.5 eV (Skrodzki et al., Sci. Rep. 8, 11629, 2018), though our HSE06 gives UO₂F₂ a gap of 5.0 eV. r²SCAN misplaces the f levels of uranium, so the transitions from or to them are unreliable."]}, "run_times": {"this_property": ["r²SCAN single point (11 atoms, 45 k-points): 5 s on 4 vCPUs (AMD EPYC).", "HSE06 single point with band energies (11 atoms, 45 k-points, bands at 7 k-points): 67 s on 16 vCPUs (Intel Xeon).", "r²SCAN+SOC single point with band energies (11 atoms, 45 k-points, with a search for the band edges over many further k-points): 18 s on 16 vCPUs (Intel Xeon).", "r²SCAN+SOC single point with independent-particle optics (11 atoms, 84 k-points, 2,268-point k-mesh for the optics, 128 empty bands): 12 min on 32 vCPUs (AMD EPYC).", "r²SCAN single point with independent-particle optics (11 atoms, 84 k-points, 2,268-point k-mesh for the optics, 108 bands): 66 s on 16 vCPUs (Intel Xeon).", "r²SCAN single point with independent-particle optics (11 atoms, 84 k-points, 108 bands, k·p interpolation between the k-points): 27 s on 4 vCPUs (AMD EPYC).", "Together these used 6.9 vCPU-hours."]}}